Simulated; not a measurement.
{"formula": "CoRuS4", "space_group": "P2_1/c", "property": "magnetic ground state among collinear orders", "method": {"name": "r²SCAN", "program": "dft", "known_error": "On metals of V to Ni other than oxides and halides in our tests, it told rightly whether a magnet has a net moment or is an antiferromagnet in 82 of 96, made strong magnets' net moments 14% too large on average, and gave moments to 13 of 22 that have no magnetic order. Its competing phases and elements may have used any of our builds. Put on one zero, their energies agreed within 0.13 meV per atom in nine of ten, but about one magnetic run in fifty ended in another state."}, "notes": ["The moments are spins alone, and a site's is that within a sphere whose radius is about 0.4 of its atom's shortest bond.", "The polarisation is averaged over about 0.1 eV.", "Without a U, r²SCAN can turn an insulating sulfide or selenide with moments into a metal, as r²SCAN did GaV₄S₈ in our tests, though most such metals had no gap in HSE06 either.", "r²SCAN can give a metal moments that are too large, or that the real one lacks, and can choose the wrong order."], "caution": "Some of these results are doubtful; see the notes after them.", "values": {"magnetic_order": "ferromagnetic", "kind_of_order_is_decided_in_this_method": true, "net_moment_μB_per_formula_unit": 1.0, "magnetisation_T": 0.13, "site_moments_μB": {"Co": 1.05, "Ru": -0.04}, "spin_polarisation_at_fermi_level_percent": 100, "whole_band_gap_of_the_insulating_spin_eV": 1.5, "list_of_orders": [{"order": "parallel spins", "energy_meV_per_magnetic_atom": 0}, {"order": "spins opposed in none of the Co–Co pairs at 4.02 Å, none at 4.56 Å and all at 6.40 Å", "energy_meV_per_magnetic_atom": 6.3}, {"order": "spins opposed in 1/4 of the Co–Co pairs at 4.02 Å, half at 4.56 Å and 1/4 at 6.40 Å", "energy_meV_per_magnetic_atom": 12.7}, {"order": "spins opposed in half of the Co–Co pairs at 4.02 Å, all at 4.56 Å and half at 6.40 Å", "energy_meV_per_magnetic_atom": 19.5}, {"order": "spins opposed in all of the Co–Co pairs at 4.02 Å, none at 4.56 Å and none at 6.40 Å", "energy_meV_per_magnetic_atom": 29}]}, "structure": {"cell": {"a": 6.531, "b": 4.563, "c": 6.607, "beta": 114.43}, "sites": [["Co", "2a", 0, 0, 0], ["Ru", "2d", 0.5, 0, 0.5], ["S", "4e", 0.189, 0.1888, 0.8154], ["S", "4e", 0.3046, 0.6959, 0.1954]], "relaxed_in": "r²SCAN", "starting_structure": "a calculated one from the Alexandria database"}, "ground_state": {"method": "r²SCAN", "program": "dft", "energy_above_hull_meV_per_atom": 30}, "notes_on_the_results": {"notes": ["By their coarse meshes of k-points, the list's energies can be several meV off.", "Another structure of this formula, one from the Materials Project in space group P2_1/c too but with its atoms arranged differently, lies 15 meV per atom below the crystal.", "This is the lowest state found from 17 collinear starts. The list's distances and energies, per Co, are from rougher runs with fewer k-points, on the structure relaxed from parallel spins. With the two compared states relaxed and with the full k-points, the best other state lies 6.3 meV per Co higher. The list leaves out further states, from +21 up.", "It is a half-metal, with its gap in the minority spin."]}}